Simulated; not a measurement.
{"formula": "Gd3ONSe2", "space_group": "C2/m", "property": "Mössbauer parameters", "of": {"nucleus": "155Gd"}, "method": {"name": "r²SCAN", "program": "dft", "known_error": "In our tests its isomer shifts missed 17 measured ones by 0.02 mm/s on average, of a range of 0.7."}, "notes": ["The parameters are for atoms at rest. Velocities are for the γ ray of 86.5 keV. The coupling is eQVzz, for the ground level's tabulated quadrupole moment Q of +1270 mb (Stone, IAEA, INDC(NDS)-0833, 2021). A site's number counts its element's sites in the structure's order.", "The isomer shift is against a source in SmPd₃, from the density at the nucleus by a straight line that is fitted to the measured shifts of 17 sites. Thirteen of those sites are in closely related silicides, and none is in an oxide. In our tests on three metals, Vzz was 0.4 to 1.6 times the measured one.", "Spin–orbit coupling is left out, which can move the gradients at and beside Gd. In our tests it moved some heavy elements' by next to nothing, and Bi's in Bi₂Se₃ by over half.", "The gradients are those of the magnetic state, whose order, uneven filling of the orbitals or slight distortion can give a site a gradient or an asymmetry that the structure's symmetry forbids.", "The remaining notes are on the crystal's structure and ground state.", "The gap in r²SCAN is typically 20 to 30% too narrow, by our tests.", "r²SCAN can choose the wrong magnetic order, or give one to a crystal that really has none."], "caution": "The crystal's structure or ground state is in some doubt; see the notes after the results.", "structure": {"cell": {"a": 15.625, "b": 3.953, "c": 9.8, "beta": 97.49}, "sites": [["Gd", "4i", 0.0448, 0, 0.2611], ["Gd", "4i", 0.1963, 0, 0.6745], ["Gd", "4i", 0.3912, 0, 0.054], ["O", "4i", 0.4647, 0, 0.8608], ["N", "4i", 0.0972, 0, 0.8115], ["Se", "4i", 0.2124, 0, 0.1504], ["Se", "4i", 0.3714, 0, 0.5267]], "relaxed_in": "r²SCAN", "starting_structure": "a calculated one from the Materials Project"}, "values": {"sites": {"Gd1": {"isomer_shift_mm_per_s": 0.51, "quadrupole_coupling_mm_per_s": 10.65, "Vzz_1e21_V_per_m2": 24.2, "asymmetry": 0.11, "Vzz_axis": "at 81° to its shortest bond (to N)"}, "Gd2": {"isomer_shift_mm_per_s": 0.47, "quadrupole_coupling_mm_per_s": -5.62, "Vzz_1e21_V_per_m2": -12.8, "asymmetry": 0.16, "Vzz_axis": "at 13° to its shortest bond (to N)"}, "Gd3": {"isomer_shift_mm_per_s": 0.5, "quadrupole_coupling_mm_per_s": 1.78, "Vzz_1e21_V_per_m2": 4.04, "asymmetry": 0.1, "Vzz_axis": "at 15° to its shortest bond (to O)"}}, "mean_isomer_shift_mm_per_s": 0.5}, "ground_state": {"method": "r²SCAN", "program": "dft", "energy_above_hull_meV_per_atom": 1, "magnetic_order": "antiferromagnetic", "kind_of_order_is_decided_in_this_method": false}, "notes_on_the_results": {"notes": ["No hyperfine field is given, since in our tests at Eu and Gd its contact part was 3 to 8 times the whole measured field.", "The remaining notes are on the crystal's structure and ground state.", "The magnetic order is undecided, since the lowest states are too close to rank with confidence."]}, "run_times": {"this_property": ["r²SCAN single point with electric field gradients (28 atoms, 80 k-points, spin-polarised): 79 s on 16 vCPUs (AMD EPYC)."]}}